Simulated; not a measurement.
{"formula": "BaTeO3", "space_group": "P2_1/m", "property": "point defect", "of": {"defect": "N on O's site", "site": ["O", "2e", 0.8453, 0.25, 0.8872]}, "method": {"name": "r²SCAN supercell at one k-point, searched from several starting structures in PBEsol, corrected for its size, and set against HSE06's band edges", "program": "VASP 6.6.1, with our DFT code for the band edges and the permittivity, and pydefect 0.10.1 for the correction", "known_error": "Twenty-four acceptors' levels were 0.26 eV from measured ones on average, and mostly too deep, and localised holes were up to 0.8 eV too deep; formation energies were 0.5 eV off for Schottky and Frenkel pairs, nearly all in halides, and a like calculation of neutral oxygen vacancies was 0.8 eV off."}, "notes": ["The remaining notes are on the crystal's structure and ground state.", "The gap in r²SCAN is typically 20 to 30% too narrow, by our tests."], "caution": "Some of these results are doubtful; see the notes after them.", "values": {"host_band_gap_eV": 3.9, "stable_charges": [3, 1, 0, -1], "further_charges_may_be_stable": true, "transition_levels": [{"charges": "+3/+1", "above_valence_band_eV": 1.11, "below_conduction_band_eV": 2.78}, {"charges": "+1/0", "above_valence_band_eV": null, "below_conduction_band_eV": null}, {"charges": "0/-1", "above_valence_band_eV": 1.95, "below_conduction_band_eV": 1.95, "kind": "hole localised at the defect"}], "formation_energy_with_fermi_level_at_valence_band_top_eV": {"+3": -0.16, "+2": 1.23, "+1": 2.06, "0": 3.6, "-1": 5.54}, "formation_energy_with_fermi_level_in_mid_gap_eV": 3.6, "growth_for_these_energies": {"favours_the_defect": "most", "chemical_potentials_from_elements_at_0_K_eV": {"N": -1.03, "O": -2.08}, "in_equilibrium_with": ["N₂ gas at 1000 K and 1 bar", "solid BaTe from the Materials Project"]}, "unpaired_electrons": {"+3": 2, "+1": 0, "0": 1, "-1": 0}, "capture_of_a_carrier": {"charge_before": 0, "captures": "electron", "zero_phonon_line_eV": 1.95, "relaxation_energy_eV": 0.79, "mean_phonon_energy_meV": 44, "huang_rhys_factor": 18.1, "classical_barrier_to_nonradiative_capture_eV": 0.42, "emission_peak_if_radiative_eV": 1.16, "emission_width_at_300_K_eV": 0.53}}, "structure": {"cell": {"a": 4.638, "b": 5.937, "c": 7.102, "beta": 106.33}, "sites": [["Ba", "2e", 0.1608, 0.25, 0.3107], ["Te", "2e", 0.4292, 0.25, 0.8505], ["O", "2e", 0.8453, 0.25, 0.8872], ["O", "4f", 0.3223, 0.0123, 0.672]], "relaxed_in": "r²SCAN", "starting_structure": "a measured one from the Crystallography Open Database"}, "ground_state": {"method": "r²SCAN", "program": "our DFT code", "energy_above_hull_meV_per_atom": 0, "magnetic_order": "none"}, "repeats": [{"of": "the study of a defect", "report": ["Where the record gives no value, any figure that this repeat has for it isn't a value either.", "With r²SCAN, our DFT code recomputed the charge states that are stable or nearly so, on VASP's structures, with its own PAW files and elemental energies. The conditions of growth, the permittivity and HSE06's shift of the band edges weren't recomputed. Our DFT code's orbitals weren't examined, so VASP's runs decide which states count, and which of them move with a band edge. VASP's values are in brackets. Counting from the valence-band top, it has (+3/+1) at 1.15 eV (1.11 eV); (+1/0) unsettled at 1.64 eV (unsettled at 1.54 eV); (0/−1) at 1.94 eV (1.95 eV). The defect's formation energy in mid-gap is 3.68 eV (3.60 eV), and its emission peaks at 1.15 eV (1.16 eV). The band is 0.53 eV wide (0.53 eV) at 300 K, but that keeps the phonons' energy from VASP's forces. The light is that of the transition that was picked from VASP's levels, and its relaxation is 0.80 eV (0.79 eV).", "The repeat doesn't remove any doubt that the notes give."], "run_times": {"this_calculation": ["Our DFT code, r²SCAN single point, 6 runs (60 atoms, 1 k-point): from 15 s to 45 s (spin-polarised, charged cell) on 4 vCPUs (AMD EPYC), summing to 3.0 min.", "pydefect, finite-size charge corrections, 5 runs: 2 to 3 s each on 4 vCPUs (AMD EPYC), summing to 13 s.", "Our DFT code, r²SCAN single point with band energies, 2 runs (10 atoms, 108 k-points): 10 s (bands at 16 k-points) and 16 s (bands at 26 k-points) on 4 vCPUs (AMD EPYC).", "Together these used 14 vCPU-minutes."]}}], "notes_on_the_results": {"notes": ["Charges from +3 to −1 were calculated, in a supercell of 60 atoms whose images lie 11.2 Å apart. There, at one mean-value k-point, away from Γ, VASP relaxed 17 defect structures with PBEsol, and then, with r²SCAN, the best at each charge that the defect held. A relaxation stops, often at its first step in the second functional, once it is predicted to gain under 4 meV more in the first or 8 meV in the second, and that gain is counted. One that runs out of steps may have up to 50 meV left. The size correction (after Kumagai and Oba) uses a static permittivity of 8.9 to 19.6 by axis. Of two sites it is on the one that is lowest at a charge of −1, by 0.14 eV in PBEsol. Its other charges were started only there, and on another site its levels may differ.", "Aligned by the mean electrostatic potential, HSE06's valence-band top lies 0.53 eV below r²SCAN's, and its conduction-band bottom 0.23 eV above r²SCAN's, whose gap is 3.13 eV with the supercell's settings. These values leave out spin–orbit coupling, which hardly changes the ground state's gap. Unless it is said below, a deep level stays put while those edges move, so its depth changes by that edge's shift.", "The level (+3/+1) takes more than one electron at once (negative U), and there the charge +2 lies 0.28 eV higher. The level (+1/0) isn't settled, since if the localised hole comes out too deep, it comes out too near the valence band. The crossing (+1/−1) doesn't depend on that, and lies 1.74 eV above the valence-band top. At the level (0/−1) the hole is localised on a single N (one with 3 Ba and 2 Te neighbours). Its energy is taken from the orbital that it empties, in the distorted cell with that orbital filled, since r²SCAN would spread it out, and moves with the valence-band top from r²SCAN to HSE06.", "At a charge of −1, it has 1 Te at 1.90 Å, where O had 1 Te at 1.87 Å, and lies 0.3 Å off the site. At a charge of +1, it has 2 Te at 1.91 to 2.00 Å, where O had 1 Te at 1.87 Å, and lies 0.5 Å off the site, and one O atom has moved 1.4 Å towards the defect's site. At a charge of +3, with two unpaired electrons and 91% of the atoms' spin on one N and one O, it has 1 O at 1.24 Å, where O had 1 Te at 1.87 Å (of which 1 Te is now 2.93 Å away), and lies 0.5 Å off the site, and one O atom has moved 2.3 Å towards the defect's site. At a charge of 0 the defect has the localised hole. 68% of its orbital is on one N, with 8% on one Te and 6% on one O nearby. The N's 2 bonds to Te, of 1.90 to 2.44 Å, lengthen by between 0.03 and 0.28 Å, and its 3 bonds to Ba, of 2.97 to 3.35 Å, change by between −0.01 and +0.10 Å.", "At a charge of 0 the defect can capture an electron from the conduction-band bottom, which frees 1.95 eV. The atoms then move, by 3.7 amu^½ Å in mass-weighted distance, and give 0.79 eV to phonons, so the emission peaks at 1.16 eV. Of that relaxation, 0.36 eV is the correction for the cell's size, mostly for the ions' polarisation beyond it. The motion and its forces are only those within the cell. By the forces that set off that motion, the phonons' mean energy is 44 meV, and so the Huang–Rhys factor is 18. That makes the band 0.44 eV wide at half its height in the cold, and 0.53 eV at 300 K. The two states' parabolas cross 0.42 eV up, which is the classical barrier to capture without light. Any error in HSE06's gap passes into these energies. Stiff modes rule the phonons' mean energy, so the Huang–Rhys factor is a lower bound. The electron is taken from its band's edge, though by this method it first traps itself in this crystal, by perhaps 0.51 eV, which would lower the zero-phonon line by as much. In our tests in GaN, this method's emission peaks were 0.15 to 0.9 eV too low.", "At a charge of +3 at least one starting structure didn't settle, or rearranged the whole cell, and is left out.", "By this method a hole also traps itself in the perfect crystal, by 0.49 eV, so no more than the rest of its depth binds it to the defect.", "These numbers aren't settled, and are only for information. Counted from the valence-band top, the runs put the level (+1/0) at 1.54 eV.", "N₂ and O₂ are taken as no richer than at 1000 K and 1 bar, and all else is at 0 K. With the Fermi level less than 0.05 eV above the valence-band top its energy is below zero, so it would form until it had pushed the Fermi level back.", "The charge 0 is stable by only 0.21 eV, which is within this method's error, so it may not be stable at all. No charge more positive than +3 was calculated, though it may reach one, so a level may be missing, and the formation energy too high. Each charge's spin was chosen in PBEsol, at a k-point that splits degenerate levels, so a higher one may be the true one. Only the nearest neighbours are listed, so longer bonds may be left out. HSE06 often makes so wide a gap too narrow, by a few tenths of an eV or, in the widest, by over 2 eV, so levels may lie further from one edge or both than is given, and one just inside the true gap may be missed. The edges' error also passes into the formation energies of charged states, and of those with a shallow or localised carrier."]}, "run_times": {"this_property": ["Our DFT code, r²SCAN single point (10 atoms, 48 k-points): 10 s on 4 vCPUs (Intel Xeon 6975P-C).", "Our DFT code, HSE06 single point with band energies (10 atoms, 36 k-points, bands at 4 k-points): 57 s on 16 vCPUs (AMD EPYC).", "Our DFT code, r²SCAN single point with band energies (10 atoms, 108 k-points, bands at 4 k-points): 12 s on 4 vCPUs (AMD EPYC).", "Our DFT code, r²SCAN DFPT Γ-point phonons, permittivity and Born charges with their ground state (10 atoms, 48 k-points, further k-points of its own for the field's response): 4.5 min on 4 vCPUs (AMD EPYC 7R43).", "Our DFT code, r²SCAN DFPT Γ-point phonons with their ground state (10 atoms, 200 k-points): 18 s on 16 vCPUs (AMD EPYC 9R45).", "pydefect, finite-size charge corrections, 25 runs: 2 to 3 s each on 4 vCPUs, summing to 67 s.", "Its runs, timed or not, include those on the perfect crystal, and any on an element, but not those behind its hull of competing phases."]}}